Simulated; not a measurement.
{"property": "adsorption energy", "adsorbate": "HfCp(NMe2)3", "adsorbate_name": "(cyclopentadienyl)tris(dimethylamido)hafnium", "adsorbate_formula": "C11H23HfN3", "surface": "bare NiSi(010), in the setting Pnma, whose b is the shortest axis", "series": ["Adsorption of compounds of Hf on bare NiSi(010), in the setting Pnma, whose b is the shortest axis, changing the ligands", "Adsorption of HfCp(NMe2)3 on bare silicides and aluminides, changing the compound"], "definition": "The energy of the slab with one adsorbate, less those of the relaxed clean slab and the free adsorbate, so that a negative one means binding. It has no zero-point, thermal or spin–orbit term.", "method": "Plane-wave PAW DFT, with a dipole correction and Gaussian smearing of 0.2 eV, extrapolated to none. r²SCAN+rVV10 relaxed the slabs at a cutoff of 570 eV with a shifted 2×2 mesh. rev-vdW-DF2 and vdW-DF2 each relaxed the lowest structure and its references again, with no search of its own (so a looser form may be lower in it) and with the slab scaled to its own lattice, at 510 eV (570 for vdW-DF2). The free adsorbate is in a box, at Γ with 0.01 eV of smearing, relaxed from a conformer that the learned potential OrbMol chose. The DFT code's cutoffs are the middle of a smooth edge, and its single points have its search for lower electronic states. The slab's runs have no spin.", "slab": "The slab was cut from the bulk crystal, with 5 atomic layers. The lowest 2 are held at the bulk's places. Its pattern was then repeated in a wider cell. Its cell has 80 Ni and 80 Si, and one adsorbate on one side, which is 0.44 per nm².", "search": "The learned potential PET-MAD with D3 and another learned potential proposed poses from 240 starts and 48 further moves. DFT took a few steps in 15 trials, and went on to relax 6. The search was for the whole molecule, and didn't look for its reactions, whose products may lie much lower. DFT also started from the structure that was found for ZrCp(NMe2)3 on the same slab, with its metal replaced. A further search with PET-MAD, from 80 more starts, let the molecule's ligands slip on its metal, and DFT's trials include its best whole poses. Starts were put in contact, so a barrier may lie between the gas and a structure here.", "known_errors": "This sort of face wasn't checked against measurements. On others r²SCAN+rVV10 mostly bound small adsorbates too strongly, with mean errors of 23% for atoms, radicals and CO on bare metals, 31% for other molecules there and 41% on bare conducting compounds. Against the RPA on its own structures, on Cu, Ru, Mo and TiN, r²SCAN+rVV10 bound molecules more strongly by 0.42 eV on average (44%, in 38 cases), and atoms and radicals by 0.45 eV (12%, in 17). rev-vdW-DF2 did so by 21% and 13%. In 70 random cases, two searches that were at least as thorough as this one differed by over 0.05 eV in five (by up to 1.2 eV, or about 50%), and in a sixth only one of them found a minimum with the molecule whole. So a lower structure is missed in a few per cent or more. In 25 cases, 1.3 to 2 times the area moved the energy by 0.02 eV on average (1%), and 0.19 at most. On ten metallic faces two more held layers moved CO's and O's energies by 0.06 eV on average (2%), and by 0.13 at most.", "notes": ["This five-layer slab takes a (1×2) distortion of up to 0.5 Å, which is calculated and not a measured one, and an adsorbate can change it.", "The energies here count from a higher, metastable form."], "doubts": ["Some of these results are doubtful; see the notes after them."], "adsorption_energy_eV": {"r²SCAN+rVV10": -2.67, "rev-vdW-DF2": -2.2, "vdW-DF2": null}, "why_null": {"vdW-DF2": "It didn't keep this form in that functional. It is split into C9H17HfN2 (bonded to the surface's Si) and C2H6N (bonded to the surface's Si). Within the adsorbate 1 Hf–N bond opened."}, "agreement": "The 2 functionals agree on the sign. They span 0.47 eV, or 18% of r²SCAN+rVV10's value.", "in_r²SCAN+rVV10": {"geometry": {"about": "A bond here is a distance within 0.4 Å of the sum of two covalent radii, or 0.3 Å with H.", "binding": "2 of its N are each bonded to 1 Si of the surface; its Hf is bonded to 1 Ni and 1 Si of the surface.", "bonds_to_the_surface": {"adsorbate N (which had bonds to 2 C and 1 Hf) to surface Si": {"ang": [1.85, 1.89], "bond_index_ICOBI": [0.7, 0.65]}, "adsorbate Hf (which had bonds to 5 C and 3 N) to surface Si": {"ang": [3.0], "bond_index_ICOBI": [0.52]}, "adsorbate Hf (which had bonds to 5 C and 3 N) to surface Ni": {"ang": [3.25], "bond_index_ICOBI": [0.11]}}, "height_of_its_lowest_N_over_the_outermost_Ni_and_Si_ang": 1.96, "its_most_changed_bonds_free_and_adsorbed_ang": {"Hf–N": [[2.047, 2.565], [2.036, 2.493], [2.042, 2.056]], "Hf–C": [[2.535, 2.612], [2.559, 2.614], [2.537, 2.496], [2.512, 2.552]], "C–N": [[1.447, 1.496], [1.445, 1.486], [1.447, 1.481], [1.447, 1.474]]}, "largest_move_in_the_slab_but_for_H_ang": {"Si": 0.35}, "shortest_distance_to_its_periodic_images_ang": 8.09}, "parts_of_the_energy_eV": {"straining_the_slab": 0.4, "straining_the_adsorbate": 4.29, "joining_the_two_in_those_shapes": -7.36}, "rVV10's_term_within_the_whole_eV": -1.19, "bader_charges_e": {"net_on_the_adsorbate's_atoms": -0.41, "at_its_closest_bonds_before_and_after": {"adsorbate N (which had bonds to 2 C and 1 Hf)": [-1.26, -1.47], "surface Si": [0.27, 0.88], "adsorbate Hf (which had bonds to 5 C and 3 N)": [2.35, 2.19], "surface Ni": [-0.53, -0.56]}}, "dipole_of_the_free_adsorbate_debye": 0.21, "work_function_clean_and_covered_eV": [4.8, 3.72], "d_band_centre_of_the_clean_site_from_the_fermi_level_eV": {"Ni": -1.97}, "other_relaxed_structures": [{"binding": "1 of its N is bonded to 1 Si of the surface; 1 of its N is bonded to 1 Ni of the surface.", "closest_bonds": ["adsorbate N (which had bonds to 2 C and 1 Hf) to surface Si, 1.93 Å", "adsorbate N (which had bonds to 2 C and 1 Hf) to surface Ni, 2.08 Å"], "energy_from_the_same_zero_eV": -2.39}, {"binding": "Its Hf is bonded to 2 Ni of the surface; 2 of its N are each bonded to 1 Si of the surface; 1 of its N is bonded to 1 Ni of the surface.", "closest_bonds": ["adsorbate Hf (which had bonds to 5 C and 3 N) to surface Ni, 2.72 Å", "adsorbate Hf (which had bonds to 5 C and 3 N) to surface Ni, 2.86 Å"], "energy_from_the_same_zero_eV": -2.34}, {"binding": "It is split into C9H17HfN2 (bonded to the surface's Ni) and C2H6N (bonded to the surface's Si). Within the adsorbate 1 Hf–N bond opened.", "energy_from_the_same_zero_eV": -2.21}], "structure": {"about": "In Å, from the slab's nearest atom, with z along the outward normal.", "cell_ang": [[15.057, 0.0, 0.0], [-1.294, 15.001, 0.0], [0.0, 0.0, 31.0]], "adsorbate": ["Hf 1.28 1.97 2.34", "C 1.58 0.10 4.00", "C 2.11 1.20 4.69", "C 3.26 1.63 4.01", "C 3.46 0.78 2.90", "C 2.43 -0.18 2.89", "H 0.73 -0.48 4.31", "H 1.72 1.65 5.58", "H 3.89 2.44 4.32", "H 4.27 0.84 2.18", "H 2.34 -0.99 2.19", "C -0.77 4.13 3.31", "N -0.04 2.90 3.61", "C -0.58 2.44 4.89", "H -1.83 3.92 3.13", "H -0.70 4.83 4.16", "H -0.39 4.64 2.43", "H -1.67 2.54 4.88", "H -0.22 3.06 5.73", "H -0.35 1.40 5.10", "C -0.68 -1.07 2.39", "N -0.54 0.26 1.75", "C -1.80 0.96 2.07", "H -0.97 -0.95 3.43", "H -1.46 -1.64 1.88", "H 0.25 -1.64 2.32", "H -2.67 0.34 1.81", "H -1.84 1.15 3.15", "H -1.88 1.92 1.55", "C 2.19 5.08 2.11", "N 2.86 3.81 1.76", "C 4.19 3.93 2.44", "H 2.86 5.93 1.94", "H 1.90 5.07 3.16", "H 1.31 5.24 1.49", "H 4.77 4.75 1.97", "H 4.05 4.20 3.48", "H 4.77 3.01 2.35"], "nearest_atoms_of_the_slab": ["Si 0.00 0.00 0.00", "Si 3.35 3.65 -0.06", "Ni -0.13 5.71 -0.21", "Si -3.75 -0.13 -0.36", "Ni -3.57 2.08 -0.27", "Ni 5.63 3.89 -0.23", "Si 3.20 7.37 -0.23", "Ni 4.45 1.52 -0.35", "Ni 2.23 0.19 -0.21", "Si -0.07 3.42 0.07", "Ni 1.05 -2.20 -0.31", "Ni -1.20 -3.57 -0.23", "Si 4.36 -0.81 -0.29", "Ni -2.40 4.39 -0.25", "Si -1.83 2.62 -1.59", "Si 1.49 6.29 -1.64", "Ni 1.58 4.02 -1.57", "Ni 0.99 8.14 -0.31", "Ni -1.82 0.31 -1.56", "Si -0.83 -1.83 -1.59", "Si 6.83 0.35 -0.20", "Si 3.41 -3.40 -0.22", "Ni 3.75 5.50 -1.50", "Si -3.39 -3.90 -0.17", "Ni 0.33 1.73 -1.57", "Ni -3.12 -2.00 -1.57"]}}, "as_the_other_functionals_relaxed_it": {"rev-vdW-DF2": {"lattice_longer_by_percent": 0.9, "bond_from_its_N_to_Si_ang": 1.88, "clean_slab's_largest_move_from_r²SCAN+rVV10's_scaled_one_ang": 0.5, "note": "Relaxed again without the adsorbate, its slab ended 0.02 eV below its first form in this functional, and its energies count from that lower one."}}, "orbital_levels_from_the_vacuum_eV": {"about": "An empty level within 1.2 eV of the vacuum is left out.", "r²SCAN+rVV10": {"free_adsorbate": {"highest_filled": -4.55}}}, "notes_on_the_results": {"doubts": ["It counts as whole, but has 2 Hf–N bonds stretched by over 18%, and so has gone part of the way to a reaction."]}, "runs_below": "They are those on the slab with its adsorbate, and any that ran out of memory. The references' had like inputs, and are left out with their warnings. The first steps were stopped after six on purpose, which the DFT code can call a failure.", "run_times": ["run in the DFT code that needed more memory: 83 s on 8 vCPUs (AMD EPYC).", "relaxations with a learned potential, and not DFT (198 atoms): 68 s on one shared H100.", "search for poses with the learned potential PET-MAD-S 1.6.0 and D3, 2 runs (198 atoms): 2,874 to 3,645 s each on 16 vCPUs (AMD EPYC).", "r²SCAN+rVV10 first steps from several poses in the DFT code, 4 runs (198 atoms): 1,116 to 2,617 s each on 16 vCPUs (AMD EPYC, Intel Xeon).", "r²SCAN+rVV10 relaxation, 7 runs (198 atoms): 1,506 to 4,306 s each on 16 vCPUs (AMD EPYC, Intel Xeon).", "run in the DFT code that needed more memory: 781 s on 16 vCPUs (Intel Xeon).", "r²SCAN+rVV10 single point (198 atoms): 495 s on 32 vCPUs (AMD EPYC).", "r²SCAN+rVV10 single point, 3 runs (198 atoms): 495 to 1,273 s each on 16 vCPUs (AMD EPYC, Intel Xeon).", "rev-vdW-DF2 relaxation (198 atoms): 1,887 s on 16 vCPUs (Intel Xeon).", "rev-vdW-DF2 single point (198 atoms): 144 s on 16 vCPUs (AMD EPYC).", "vdW-DF2 relaxation (198 atoms): 1,369 s on 16 vCPUs (Intel Xeon).", "vdW-DF2 single point (198 atoms): 216 s on 16 vCPUs (AMD EPYC)."]}